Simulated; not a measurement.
{"property": "core-level binding energies and their shifts (XPS)", "surface": "Si(100)-(2×1), with one OH and one H on each dimer, and every OH on the same side of the row", "species": "Hf(OMe)4 (tetramethoxohafnium), adsorbed whole. Its Hf is bonded to 1 O of the surface. It accepts 2 hydrogen bonds.", "structure_from": "r²SCAN+rVV10 in our DFT code relaxed it, after a search with a learned potential. It's the lowest structure found in which the adsorbate stays whole, and its reactions, which may lead lower, weren't searched for. In that functional it lies at -1.29 eV from the clean slab and the free adsorbate.", "series": ["Core levels after adsorption of compounds of Hf on Si(100)-(2×1), with one OH and one H on each dimer, and every OH on the same side of the row, changing the ligands", "Core levels after adsorption of Hf(OMe)4 on Si(100), changing how the surface is ended"], "slab": "The slab was cut from the bulk crystal, with 7 atomic layers and an H-capped back. The lowest 2 layers and their H are held. The best arrangements from annealing with the learned potential PET-MAD-S were at most 0.01 eV lower in DFT. Here its cell has 56 Si, 36 H, 8 O, Hf and 4 C in all, on 1.18 nm², which makes 0.85 of the added species per nm². The clean face is metastable, as a rearranged form of a slab of 84 atoms lies about 0.8 eV lower in r²SCAN+rVV10.", "definition": "A binding energy is the energy that takes one electron out of that atom's core shell, with the other electrons relaxed and the nuclei held, as in the main line of an X-ray photoelectron spectrum (XPS). It counts from the clean face's vacuum level, with the substrate's own lines held where they are on the clean face, as spectra are aligned in practice. A measured spectrum counts from the sample's Fermi level, and so lies several eV lower, so it's the distances between the lines here, the substrate's included, that compare with one. A shift is this line less the other, so that a positive one is a higher binding energy. Its initial-state part is the change in the depth of the shell's Kohn–Sham level without a hole, and its final-state part is the rest, which is negative where the hole is better screened. Satellites, multiplets and vibrations are left out.", "method": "Plane-wave PAW DFT in VASP 6.6.1, in r²SCAN, HSE06 and PBEsol, all on that one structure, with a cutoff of 450 eV, real-space projectors, Gaussian smearing of 0.05 eV, a shifted 2×2 mesh, and the Coulomb kernel cut off across the vacuum. The PAW files are Si_GW, H, O, Hf_sv_GW and C. Each energy is the difference of two self-consistent total energies, with and without the hole (ΔSCF). The hole is spherical and has no spin, and the rest of the core is frozen. The runs have no spin. The electron leaves the slab. Our own classical correction turns the thin slab, with a hole in every cell, into a thick solid with one hole. It treats the hole as a charge in a layered dielectric (after Komsa and Pasquarello, Phys. Rev. Lett. 110, 095505, 2013), whose permittivity is the slab's own answer to a field in r²SCAN. With a hole the bands' fillings are held, with few or no empty bands, so VASP's warnings of too few bands and of their order are expected. The energy is minimised until a step gains under 3 meV, or for at most 16 steps (twice, if those still gain over 30), in PBEsol from the ground state's orbitals, and then in each other functional from the last one's. That aims at the state which grows out of the ground state, though where the hole pulls an empty level down, electrons can drift into it. HSE06 took one point of that mesh, plus r²SCAN's change from there to the whole mesh. Charges are Bader's, from critic2, and count the hole's own. They're only a rough guide to a shift, since a hole makes its atom's basin swell, and the border between two atoms of one element moves easily. So a species' gain of Bader electrons overstates what the hole draws from the slab, most of all where its atom is bonded to the surface. A bond here is a distance within about 0.4 Å of the sum of two covalent radii.", "scale": "The calculation gives only differences, so each functional is made to match one measured line of each element, which no shift depends on: Hf 4f7/2 at 14.2 eV from the Fermi level in hafnium (as given by the X-Ray Data Booklet), with HSE06 made to match r²SCAN on HfCl4 gas instead; O 1s at 539.9 eV in H2O gas (as given by Ozaki et al., 2016); C 1s at 290.84 eV in CH4 gas (as given by Wang and Chong, 2025); Si 2p3/2 at 107.1 eV in SiH4 gas (our estimate from the 107.3 eV that Ozaki et al., 2016 give for Si 2p, which we take for the doublet's centre). ", "known_errors": "Our lab check was on bare and ended faces of Si, Ge, diamond and SiC, small organic molecules on Si and Ge, and bare III–V faces. r²SCAN missed 31 measured shifts between two lines of one element in one sample by 0.12 eV on average, or 25% of their mean size (HSE06 by 0.12 eV and PBEsol by 0.14 eV), and by 0.6 at most, and had the right sign in 24 of the 25 of 0.2 eV or more. It missed 6 distances between lines of unlike elements by 0.17 eV on average, or 0.06% (HSE06 by 0.16 eV and PBEsol by 0.24 eV), and by 0.3 at most. In a change of those from one species or surface to another it missed by 0.23 eV, or 25% of the changes' mean size. That met our own marks. It had no case like this one, with such a species on this sort of substrate, so these values' errors may be larger. A transition metal's own line in a compound is less sure: r²SCAN missed 6 measured shifts of Ti, Cr, Fe and Co between gases by 0.45 eV on average, or 18% (HSE06 by 0.30 eV). The scale of Hf is set in a metallic crystal, and carries over to other materials less well. On such scales r²SCAN's binding energies of gases were off from measurements by -0.1 to +0.1 eV for Sn, -1.2 to -0.3 eV for Ti, -1.1 to -0.3 eV for Cr, +0.3 to +0.4 eV for Fe and +0.2 to +0.9 eV for Co (at most 0.3%), and no other element was tested. A distance between such a line and another element's has that error too, and shifts between like compounds should be surer. On the molecules by which we chose the PAW files, r²SCAN's shifts differed on average from those of all-electron PySCF, whose whole core relaxes, by 0.04 eV for Hf (2%; 3 molecules; 0.25 eV in the final-state part alone), 0.03 eV for O (2%; 8 molecules; 0.05 eV in the final-state part alone), 0.05 eV for C (1%; 10 molecules; 0.03 eV in the final-state part alone) and 0.18 eV for Si (7%; 6 molecules; 0.11 eV in the final-state part alone). In tests on a few insulators and semiconductors, a line moved by 0.03 eV on average and 0.16 at most with the holes twice as far apart, at the same coverage (21 holes, in PBEsol); by 0.03 eV on average and 0.10 at most with a thicker slab (9 holes, in PBEsol); by 0.01 eV on average and 0.08 at most with a finer k-mesh (15 holes, in PBEsol); by 0.03 eV on average and 0.13 at most with a cutoff of 600 eV and exact projectors (9 holes, in r²SCAN). No shift of a surface species from a free molecule was checked against measurements, and such a one also has the error of the face's vacuum level. The lines are for this coverage, and include the field of the species in the other cells. In three PBEsol tests outside metals, a quarter of the coverage moved a line by 0.14 to 0.37 eV, or 14 to 27% of the species' change to the vacuum level. A line also depends on its structure: bonds 0.02 Å shorter moved one molecule's Hf 4f by 0.22 eV.", "substrate": {"about": "Its own lines are of a hole on one atom near the clean slab's middle, which is only 6 Å under its outermost atoms, moved by their initial-state shifts to the mean of that element's atoms there.", "binding_energy_eV": {"Si 2p3/2": {"r²SCAN": 103.57, "HSE06": 103.68, "PBEsol": 103.71}}, "standard_deviation_of_those_atoms'_levels_in_r²SCAN_eV": {"Si": 0.15}, "electronic_permittivity_in_the_slab's_middle_in_r²SCAN": 11.2, "change_of_the_vacuum_level_from_the_clean_face's_in_r²SCAN_eV": -0.4}, "lines": [{"line": "Hf 4f7/2", "atom": "Hf1", "which_is": "Hf in Hf(OMe)4, bonded to 4 O, and to O of the surface", "atoms_like_it_with_itself": 1, "bond_lengths_ang": {"O": [1.91, 1.95, 2.0, 2.01], "surface O": [2.25]}, "height_over_the_clean_face's_outermost_heavy_atom_ang": 2.0, "binding_energy_eV": {"r²SCAN": 20.98, "HSE06": 20.99, "PBEsol": 20.63}, "shifts": [{"from": "free Hf(OMe)4's Hf bonded to 4 O", "eV": {"r²SCAN": -0.55, "HSE06": -0.56, "PBEsol": -0.57}, "initial-state_part_in_r²SCAN_eV": 0.63, "final-state_part_in_r²SCAN_eV": -1.18}], "in_r²SCAN": {"bader_charge_without_and_with_the_hole_e": [2.59, 2.73], "species'_gain_of_bader_electrons_with_the_hole": 0.15, "correction_for_the_hole's_images_already_included_eV": 3.36}}, {"line": "O 1s", "atom": "O2", "which_is": "O in Hf(OMe)4, bonded to C and Hf", "atoms_like_it_with_itself": 4, "bond_lengths_ang": {"C": [1.42], "Hf": [2.0]}, "hydrogen_bonds": ["accepted from O, 1.78 Å from the H"], "height_over_the_clean_face's_outermost_heavy_atom_ang": 1.5, "binding_energy_eV": {"r²SCAN": 535.94, "HSE06": 535.93, "PBEsol": 536.05}, "shifts": [{"from": "free Hf(OMe)4's O bonded to C and Hf", "eV": {"r²SCAN": -0.94, "HSE06": -0.94, "PBEsol": -0.95}, "initial-state_part_in_r²SCAN_eV": 0.37, "final-state_part_in_r²SCAN_eV": -1.31}], "in_r²SCAN": {"bader_charge_without_and_with_the_hole_e": [-1.23, -0.71], "species'_gain_of_bader_electrons_with_the_hole": 0.1, "range_of_the_like_atoms'_initial-state_shifts_from_this_one_eV": [-0.1, 0.27], "correction_for_the_hole's_images_already_included_eV": 3.26}}, {"line": "C 1s", "atom": "C3", "which_is": "C in Hf(OMe)4, bonded to 3 H and O", "atoms_like_it_with_itself": 4, "bond_lengths_ang": {"H": [1.09, 1.09, 1.1], "O": [1.42]}, "height_over_the_clean_face's_outermost_heavy_atom_ang": 2.2, "binding_energy_eV": {"r²SCAN": 290.84, "HSE06": 290.86, "PBEsol": 290.76}, "shifts": [{"from": "free Hf(OMe)4's C bonded to 3 H and O", "eV": {"r²SCAN": -1.14, "HSE06": -1.14, "PBEsol": -1.17}, "initial-state_part_in_r²SCAN_eV": 0.17, "final-state_part_in_r²SCAN_eV": -1.31}], "in_r²SCAN": {"bader_charge_without_and_with_the_hole_e": [0.52, -0.57], "species'_gain_of_bader_electrons_with_the_hole": 0.08, "range_of_the_like_atoms'_initial-state_shifts_from_this_one_eV": [-0.02, 0.37], "correction_for_the_hole's_images_already_included_eV": 3.29}}, {"line": "O 1s", "atom": "O4", "which_is": "surface O bonded to H and Si, and to Hf of the species", "atoms_like_it_with_itself": 1, "bond_lengths_ang": {"H": [0.97], "Si": [1.71], "species Hf": [2.25]}, "height_over_the_clean_face's_outermost_heavy_atom_ang": -0.1, "binding_energy_eV": {"r²SCAN": 537.4, "HSE06": 537.41, "PBEsol": 537.31}, "in_r²SCAN": {"bader_charge_without_and_with_the_hole_e": [-1.46, null], "correction_for_the_hole's_images_already_included_eV": 2.9}}], "agreement_of_the_functionals": {"shifts_whose_sign_they_agree_on": 3, "shifts_whose_sign_they_disagree_on": 0, "their_mean_span": "0.02 eV, or 3% of the shifts' mean size"}, "clean_face's_top_atoms'_binding_energies_in_r²SCAN_eV": ["O bonded to H and Si, 0.0 Å deep: 536.60"], "structure": {"about": "In Å, with z along the outward normal. The atoms with lines are numbered, and the rest of the species and the slab's nearest atoms follow.", "cell_ang": [[10.872, 0.0, 0.0], [0.0, 10.872, 0.0], [0.0, 0.0, 27.0]], "atoms": ["Hf1 0.00 0.00 0.00", "O2 1.85 0.59 -0.50", "C3 -0.38 -3.06 0.12", "O4 -0.36 0.42 -2.18", "C 0.53 -0.58 3.21", "O 0.33 -0.35 1.85", "H -0.05 -1.44 3.55", "H 1.59 -0.78 3.42", "H 0.22 0.30 3.80", "O -0.65 -1.82 -0.52", "H -1.22 -3.75 -0.03", "H 0.51 -3.53 -0.31", "H -0.22 -2.93 1.19", "C 3.08 0.37 0.17", "H 3.73 1.23 0.03", "H 3.58 -0.52 -0.24", "H 2.92 0.22 1.25", "C -2.14 2.27 0.82", "O -1.35 1.40 0.06", "H -1.85 3.30 0.63", "H -3.20 2.15 0.57", "H -2.02 2.07 1.90", "H -1.02 1.13 -2.20", "Si 0.20 -0.14 -3.70", "H 2.16 2.06 -1.44", "H -2.14 -2.18 -1.44", "H -0.39 -5.02 -2.19", "H 5.07 0.43 -2.18", "O -2.89 -2.51 -1.99", "O 2.46 2.84 -1.97", "H 2.24 -2.19 -2.13", "H -3.07 3.15 -2.18", "Si -1.58 -1.13 -4.84", "Si 1.19 1.64 -4.85", "Si 1.91 -1.85 -3.54"]}, "run_times": ["the ground state of a slab in VASP, in PBEsol and then r²SCAN, with its answer to a field (105 atoms): 942 s on 16 vCPUs (AMD EPYC).", "the ground state of a slab in VASP, in PBEsol and then r²SCAN and then HSE06 (105 atoms): 1,240 s on 16 vCPUs (AMD EPYC).", "a core hole of a slab in VASP, in PBEsol and then r²SCAN, 4 runs (105 atoms): 360 to 517 s each on 16 vCPUs (AMD EPYC, Intel Xeon).", "a core hole of a slab in VASP, in PBEsol and then r²SCAN and then HSE06, 4 runs (105 atoms): 529 to 579 s each on 16 vCPUs (AMD EPYC, Intel Xeon)."]}